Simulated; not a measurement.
{"formula": "Sn5Sb4As", "space_group": "I4/mmm", "property": "plasma frequency and Fermi velocity", "method": {"name": "r²SCAN+rVV10", "program": "The DFT code and BoltzTraP2 26.3.1", "known_error": "In our tests on 28 metals, its plasma frequencies missed the measured ones by 13% in the median and were mostly too high, most of all in the magnets Fe and FeSn, at 1.7 and 2.6 times the measured."}, "notes": ["BoltzTraP2 interpolated the bands from 1300 irreducible k-points. The sums over the Fermi surface are at 300 K, without spin–orbit coupling. The plasma frequency is Drude's, unscreened. All electrons are taken to have one mean free path λ, which isn't calculated. Correlations that make electrons heavier are left out."], "structure": {"cell": {"a": 4.276, "c": 30.084}, "sites": [["Sn", "2a", 0, 0, 0], ["Sn", "4e", 0, 0, 0.2013], ["Sn", "4e", 0, 0, 0.4057], ["Sb", "4e", 0, 0, 0.0996], ["Sb", "4e", 0, 0, 0.302], ["As", "2b", 0, 0, 0.5]], "relaxed_in": "r²SCAN+rVV10", "starting_structure": "a calculated one from the Alexandria database"}, "values": {"plasma_frequency_eV": 7.58, "rms_fermi_velocity_1e5_m_per_s": 13.1, "resistivity_times_mean_free_path_1e-16_ohm_m2": 11.8, "lowest_plasma_frequency_eV": 7.57, "highest_plasma_frequency_eV": 7.6, "resistivity_times_mean_free_path_along_best_axis_1e-16_ohm_m2": 11.5, "resistivity_times_mean_free_path_along_worst_axis_1e-16_ohm_m2": 12.5}, "ground_state": {"method": "r²SCAN+rVV10", "program": "dft", "energy_above_hull_meV_per_atom": 23, "magnetic_order": "none"}, "notes_on_the_results": {"notes": ["The plasma frequency is 7.57 eV in the ab plane and 7.60 along c, with a root mean square of 7.58. On their own k-mesh, these sums have 0.35 states per eV and atom at the Fermi level.", "The resistivity times λ is 11.5 × 10⁻¹⁶ Ω m² in the ab plane and 12.5 along c, with a harmonic mean of 11.8."]}, "run_times": {"this_property": ["r²SCAN+rVV10 single point with band energies, 7 runs (10 atoms, 243 k-points): from 11 s (bands at 35 k-points) to 76 s (bands at 1,300 k-points) on 16 vCPUs (Intel Xeon), summing to 3.6 min.", "BoltzTraP2, band interpolation and Boltzmann transport, 4 runs (10 atoms): from 10 s (7 bands, 35 irreducible k-points) to 24 s (8 bands, 1,300 irreducible k-points) on 4 vCPUs (AMD EPYC), summing to 62 s.", "Together these used 62 vCPU-minutes."]}}